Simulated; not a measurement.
{"formula": "CoMnP2O7", "space_group": "P1", "property": "lattice thermal conductivity", "of": {"temperature_K": 600}, "method": {"name": "the phonons' Boltzmann equation with three-phonon, four-phonon and isotope scattering but none by spins, and wave-like tunnelling between branches, on forces from r²SCAN+U", "program": "The DFT code, phono3py 4.13 and FourPhonon 1.3, with our own scripts for the force constants", "known_error": "In our tests near 300 K, some in PBEsol, crystals that were too anharmonic for this method or had imaginary modes came out at 0.3 to 4 times the measured value."}, "notes": ["The crystal is taken as perfectly ordered, and any mixing of its elements on one kind of site, as in a solid solution, would usually lower the conductivity, and greatly if their masses differ widely.", "The forces are those of the antiferromagnetic state that was calculated, at 0 K. Heat that the spins carry is left out, and so is their scattering of phonons. That scattering would lower the lattice's part, above all where the spins are disordered. In our test at 300 K, MnF₂, MnO and MnTe, and NiO and Fe₂O₃ with a U, came out at 0.7 to 1.4 times their measured conductivities, but Cr₂O₃ at 3.4 times.", "An element's sites are numbered in the order in which the structure lists them.", "Wavevectors q are in the reciprocal axes of the conventional cell.", "The remaining notes are on the crystal's structure and ground state.", "In our tests on oxides, the gap in r²SCAN with a U missed measured ones by 0.5 eV on average, and was about as often too wide as too narrow.", "r²SCAN+U can choose the wrong magnetic order, or give one to a crystal that really has none.", "With a U, an order of the d orbitals can distort a crystal far more than it really does."], "caution": "Some of these results are doubtful; see the notes after them.", "structure": {"cell": {"a": 4.523, "b": 5.331, "c": 5.371, "alpha": 104.15, "beta": 97.62, "gamma": 97.77}, "sites": [["Co", "1a", 0, 0, 0], ["Mn", "1a", 0.0083, 0.3798, 0.6178], ["P", "1a", 0.411, 0.9018, 0.5361], ["P", "1a", 0.5932, 0.4679, 0.1055], ["O", "1a", 0.2167, 0.7808, 0.7037], ["O", "1a", 0.2377, 0.0511, 0.3769], ["O", "1a", 0.2931, 0.315, 0.9415], ["O", "1a", 0.4991, 0.6512, 0.3523], ["O", "1a", 0.7135, 0.0638, 0.6866], ["O", "1a", 0.7689, 0.6305, 0.96], ["O", "1a", 0.7861, 0.2983, 0.2243]], "relaxed_in": "r²SCAN+U (U = 2.3 eV on Co and 1.7 eV on Mn)", "starting_structure": "a calculated one from the Open Quantum Materials Database"}, "values": {"conductivity_W_per_m_K": null}, "ground_state": {"method": "r²SCAN+U", "program": "dft", "energy_above_hull_meV_per_atom": 2, "magnetic_order": "antiferromagnetic"}, "notes_on_the_results": {"notes": ["Those differ slightly, which adds to the error of any difference between the runs, and can by itself fail a check.", "The conductivity isn't settled, since at 600 K the calculated widths of its phonons are on average 12.5% of their frequencies, and we trust this perturbation theory only up to 8%. Without four-phonon scattering, whose calculated rates are unsure once they are so high, the mean width would be 6.3%. The fitted force constants give no imaginary phonon.", "The solution itself came to 1.40 W/(m K), as a mean over directions. That and the figures below may be far off, and count as no values. In our tests, crystals that were too anharmonic mostly came out at 0.4 to 0.9 times their measured conductivities, but CuI at 4 times. The force constants were fitted to the forces in 142 randomly displaced supercells, with Born charges found by perturbation theory with PBEsol+U, on the crystal as relaxed in that, with a U of 3.32 eV on Co and 3.9 eV on Mn.", "By direction, the solution came to 1.37 W/(m K) along a, 1.41 along b and 1.37 along c, and its principal values are 1.34, 1.37 and 1.48. The lowest lies 25° from c.", "The heat capacity is 3.22 MJ/(m³ K). In displacements as large as classical thermal motion's, the cubic forces are 19% of the harmonic ones. The strongest bonds set that figure, which says little of a loosely held atom. Over all the modes, most of which carry little heat, the phonons' widths are on average 12.5% of their frequencies, and would be 6.3% without four-phonon scattering. Four-phonon collisions make 33% of the scattering of those that carry the heat.", "Half of the heat is carried by phonons below 140 cm⁻¹, and nine tenths below 535, in a spectrum that reaches 1208 and whose widest gap runs from 719 to 931. Half is carried by free paths of over 0.74 nm, in modes that hold 3.7% of the heat capacity. Half is carried by phonons that are faster than 2.6 km/s, and half by those that live longer than 0.36 ps. These medians follow whichever modes still carry the heat, so more scattering can raise them.", "By frequency, in steps of 100 cm⁻¹ from zero, the shares of the heat are 43, 21, 15, 5, 4, 7, 0, 0, 0 and 2%, with 3% above 1000. By branch, counted from the lowest at each wavevector, the first 6 carry 20, 16, 9, 3, 3 and 4%, and the other 27 together 45%.", "These are the 8 modes with the largest shares of the heat on this mesh of 891 wavevectors, each with its number of equivalent wavevectors, its frequency, speed and lifetime, and their joint share: branch 1 at q = (0, 1/9, 0), ×2, 26 cm⁻¹, 4.1 km/s, 9.3 ps, 3.4%; branch 1 at q = (0, 0, 1/9), ×2, 26 cm⁻¹, 4.5 km/s, 6.2 ps, 2.6%; branch 3 at q = (1/11, 0, 0), ×2, 49 cm⁻¹, 7.1 km/s, 1.7 ps, 1.7%; branch 1 at q = (1/11, −1/9, 0), ×2, 29 cm⁻¹, 3.4 km/s, 5.4 ps, 1.2%; branch 3 at q = (0, 1/9, 0), ×2, 52 cm⁻¹, 6.9 km/s, 1.1 ps, 1.2%; branch 1 at q = (1/11, 0, 0), ×2, 27 cm⁻¹, 4.0 km/s, 3.1 ps, 1.1%; branch 3 at q = (0, 0, 1/9), ×2, 50 cm⁻¹, 7.0 km/s, 0.96 ps, 1.0%; branch 3 at q = (0, 1/9, −1/9), ×2, 63 cm⁻¹, 6.6 km/s, 0.98 ps, 0.9%. The modes nearest Γ also stand for the longer waves that the mesh misses, so their shares, and those of the lowest frequencies, depend on the mesh. The four-phonon rates are sampled at random, so the lifetime and share of a mode that is scattered mostly that way can be far off.", "It would be 40% higher without four-phonon scattering, the same with one isotope of each element, and the same by relaxation times. Tunnelling between modes gives 54% of it, or 0.76 W/(m K), which is left out of the shares of the heat above. Our own correction for the longest sound waves, which phono3py's mesh samples poorly, gives 4% of the conductivity. In grains of 100 nm, whose walls scatter every phonon, it is 1.37 W/(m K), or 98% as much. That includes 0.76 W/(m K) of tunnelling, which was calculated again with the walls' scattering added to the modes' widths. Of the heat in those grains, tunnelling aside, half is carried below 150 cm⁻¹ and nine tenths below 538, and the lowest three branches carry 42%. With tunnelling, the conductivity within such a grain is 1.35 W/(m K) along a, 1.37 along b and 1.34 along c. Tunnelling isn't calculated again for the mean values without four-phonon scattering and with one isotope of each element, but is held at 0.76 W/(m K).", "By the fitted force constants, the lowest optical mode at Γ is 94 cm⁻¹, with 65% of its kinetic energy on Mn and 23% on O (11% on O4); and the lowest mode of the waves that double the cell, at q = (1/2, 0, 1/2), is 48 cm⁻¹, with 72% of its kinetic energy on O (38% on O4 and 18% on O6) and 14% on P. A mode can be low because its atoms are heavy, so these shares needn't show which atom is held most loosely.", "At 600 K its phonons are strongly damped. Heat then also shifts their frequencies, which is left out, and can change the value by a third or more.", "A separate calculation of its harmonic spectrum, by frozen waves, found no imaginary mode at its own wavevectors.", "The remaining notes are on the crystal's structure and ground state.", "The crystal's structure is within 0.1 Å of space group C2.", "The crystal's relaxation began in space group C2 with 11 atoms in the primitive cell, and didn't keep that symmetry."]}, "run_times": {"this_property": ["Drawing of randomly displaced supercells: 4 s on 4 vCPUs (AMD EPYC).", "r²SCAN+U single point, 124 runs (spin-polarised): from 21 s (66 atoms, 4 k-points) to 9.1 min (110 atoms, 2×2×2 k-mesh) on 16 vCPUs, summing to 5.2 h.", "r²SCAN+U single point, 8 runs (spin-polarised): from 8.4 min (66 atoms, 4 k-points) to 24 min (110 atoms, 2 k-points) on 16 vCPUs (AMD EPYC), summing to 2.2 h.", "r²SCAN+U single point, 14 runs (110 atoms, spin-polarised): from 17 min to 43 min (both of those: 4 k-points) on 32 vCPUs, summing to 6.2 h.", "r²SCAN+U single point, with its SCF unconverged, 14 runs (110 atoms, spin-polarised): from 8.3 min (4 k-points) to 32 min (2×2×2 k-mesh) on 16 vCPUs, summing to 3.0 h.", "PBEsol+U single point, 3 runs (22 atoms, spin-polarised): from 12 s (48 k-points) to 32 s (168 k-points) on 16 vCPUs (AMD EPYC), summing to 57 s.", "PBEsol+U single point, 2 runs (22 atoms, 24 k-points, spin-polarised, light settings): 16 to 17 s each on 4 vCPUs (AMD EPYC).", "PBEsol+U search for the lowest filling of the orbitals, 2 runs (22 atoms, 12 k-points, spin-polarised, light settings): 19 to 70 s each on 4 vCPUs (AMD EPYC).", "PBEsol+U relaxation (22 atoms, 48 k-points, spin-polarised, 8 steps): 27 s on 16 vCPUs (AMD EPYC).", "PBEsol+U single point with band energies, 2 runs (22 atoms, 168 k-points, spin-polarised): 31 s (bands at 29 k-points) and 52 s (bands at 156 k-points) on 16 vCPUs (AMD EPYC).", "PBEsol+U DFPT permittivity and Born charges with their ground state (22 atoms, 60 k-points, spin-polarised): 6.3 min on 16 vCPUs (AMD EPYC).", "phono3py and FourPhonon, phonon Boltzmann transport with three-phonon scattering and randomly sampled four-phonon processes, after a fit of force constants to given forces (11 atoms, 891 three-phonon q-points): 22 min on 16 vCPUs (AMD EPYC).", "Together these used 374 vCPU-hours."]}}